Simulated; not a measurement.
{"formula": "Cu3Ga2(SeO3)6", "space_group": "P2_1/c", "property": "orbital make-up of the electronic states", "method": {"name": "r²SCAN+U (U = 3 eV on Cu), with Löwdin's projections of the states", "program": "our DFT code", "known_error": "In our tests on eleven compounds of Cr to Ni, VASP's U, which acts on other orbitals than our DFT code's, gave the d states 1 to 9 points more of the valence edge, in one made the lowest empty state another band's, and moved the d states' centre up by up to 0.4 eV and the anion's p down by up to 0.6 in the five where those were compared, while another choice of orbitals often changes a share by 10 to 60% of itself."}, "notes": ["Our DFT code projects the states on free atoms' orbitals, made orthogonal by Löwdin's method, and our own script averages over energy, so counts and shares are approximate.", "A shell's centre is the mean energy of the middle 80% of its filled states, over all its element's atoms, and its marks are the means around their 10% and 90% points. Its count includes its share of the bonds, so a formally empty shell has one too.", "What a shell has below the lowest energy that is counted, as in the 2s bands of N, O and F, is left out, so its count can be short.", "Energies are from the valence-band top, and states are counted down to −12 eV, or −17 for Ga 4s. A shell may have gaps between its marks, so its centre is a mean and needn't be a level. Weight in a distant band can pull a mark far out, and the centre too.", "The U lowers the filled states of the shell that it acts on and raises the empty ones, so these figures depend on its size.", "The shares of the highest filled and the lowest empty state are means over any states that are degenerate with them. Those within 0.3 eV can differ, since a flatter band nearby can outweigh that state.", "The rest of the states lies in shells that aren't named, such as most elements' outer s, or in no orbital, as between the atoms. Most metals' empty p shells aren't projected on, so their neighbours' counts and shares take in part of that weight.", "These states are calculated without spin–orbit coupling, which would split Se 4p.", "The remaining notes are on the crystal's structure and ground state.", "In our tests on ten oxides and oxychlorides of divalent Cu, the gap in r²SCAN with a U missed measured ones by 0.4 eV on average, and was from 1.0 too narrow to 0.4 too wide.", "r²SCAN+U can choose the wrong magnetic order, or give one to a crystal that really has none."], "caution": "The crystal's structure or ground state is in some doubt; see the notes after the results.", "values": {"filled_shells": {"Cu 3d": {"electrons_per_atom": 9.2, "centre_eV": -3.42, "lower_mark_eV": -5.6, "upper_mark_eV": -1.5}, "Ga 4s": {"electrons_per_atom": 0.5, "centre_eV": -6.76, "lower_mark_eV": -10.5, "upper_mark_eV": -3.2}, "Ga 4p": {"electrons_per_atom": 0.8, "centre_eV": -4.74, "lower_mark_eV": -8.5, "upper_mark_eV": -2.0}, "Se 4p": {"electrons_per_atom": 2.1, "centre_eV": -4.91, "lower_mark_eV": -7.0, "upper_mark_eV": -1.3}, "O 2p": {"electrons_per_atom": 4.9, "centre_eV": -2.98, "lower_mark_eV": -6.7, "upper_mark_eV": -0.7}}, "shares_within_0.3_eV_of_the_valence_band_top_percent": {"O 2p": 71, "Se 4p": 10, "Cu 3d": 7, "the rest": 12}, "shares_within_0.3_eV_of_the_conduction_band_bottom_percent": {"Cu 3d": 66, "O 2p": 24, "Se 4p": 4, "the rest": 6}, "shares_of_the_highest_filled_state_percent": {"O 2p": 73, "Se 4p": 12, "Cu 3d": 2, "the rest": 13}, "shares_of_the_lowest_empty_state_percent": {"Cu 3d": 66, "O 2p": 23, "Se 4p": 5, "the rest": 6}}, "structure": {"cell": {"a": 12.291, "b": 8.199, "c": 7.608, "beta": 95.92}, "sites": [["Cu", "2a", 0, 0, 0], ["Cu", "4e", 0.1207, 0.1212, 0.3711], ["Ga", "4e", 0.3259, 0.5064, 0.1345], ["Se", "4e", 0.1065, 0.6871, 0.1862], ["Se", "4e", 0.286, 0.0972, 0.0513], ["Se", "4e", 0.456, 0.6979, 0.862], ["O", "4e", -0.0001, 0.7338, 0.5411], ["O", "4e", 0.0176, 0.5345, 0.2425], ["O", "4e", 0.1772, 0.0332, 0.1519], ["O", "4e", 0.1774, 0.5934, 0.0353], ["O", "4e", 0.2467, 0.0179, 0.8487], ["O", "4e", 0.2505, 0.1983, 0.5125], ["O", "4e", 0.3672, 0.7329, 0.1915], ["O", "4e", 0.3868, 0.5262, 0.9117], ["O", "4e", 0.4469, 0.1103, 0.7561]], "relaxed_in": "r²SCAN+U (U = 3 eV on Cu)", "starting_structure": "a measured one from the Crystallography Open Database"}, "ground_state": {"method": "r²SCAN+U", "program": "our DFT code", "energy_above_hull_meV_per_atom": 0, "magnetic_order": "antiferromagnetic"}, "notes_on_the_results": {"notes": ["The remaining notes are on the crystal's structure and ground state.", "The electrons with a U may settle in several states, and this is the lowest that a search found in this cell."]}, "run_times": {"this_property": ["Our DFT code, r²SCAN+U single point with density of states (58 atoms, 36 k-points, 280-point k-mesh for the density of states, spin-polarised): 15 min on 16 vCPUs (AMD EPYC)."]}}